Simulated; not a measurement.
{"formula": "WS2", "space_group": "P-6m2", "property": "refractive index and optical absorption", "method": {"name": "r²SCAN+rVV10 by independent particles, moved to HSE06's gap, without excitons, local fields, phonons or spin–orbit coupling", "program": "dft", "known_error": "In our tests on 54 crystals with direct gaps over 1.2 eV, it missed the refractive index measured below the gap by 3% on average, while Abbe numbers were about a quarter too high, and absorption near the edge was often only half the measured."}, "notes": ["Local fields would lower the index and the absorption most for light polarised perpendicular to its layers. In our tests on four layered semiconductors, that index less the one within the layers was 0.2 to 0.6 too high, so a large birefringence may be half the real one, and a small one many times too small or of the wrong sign. If p, d or f levels of W form a band edge, spin–orbit coupling mixes them, which can shrink the spread between polarisations.", "The onsets share the error of HSE06's gap. In our tests on 150 semiconductors to which it gave 1 to 4 eV, HSE06 missed the measured gap by 0.3 eV on average, and was up to about 1 eV too narrow in ionic ones.", "The remaining notes are on the crystal's structure and ground state.", "The gap in r²SCAN+rVV10 is typically 20 to 30% too narrow, by our tests.", "With spin–orbit coupling a gap in r²SCAN+rVV10 is usually too narrow, so it needn't be nearer the real one than the gap without."], "caution": "Some of these results are doubtful; see the notes after them.", "values": {"refractive_index_at_long_wavelengths": 3.13, "electronic_permittivity": 9.8, "refractive_index_at_589_nm": 3.62, "refractive_index_at_589_nm_by_polarisation": {"across c": 3.99, "along c": 2.75}, "birefringence_at_long_wavelengths": 0.733, "birefringence_at_589_nm": 1.242, "abbe_number": null, "onset_of_direct_absorption_at_1_per_μm_eV": 2.31, "onset_above_band_gap_eV": 0.36, "onset_of_direct_absorption_at_10_per_μm_eV": 2.37, "direct_absorption_at_589_nm_per_μm": 0, "efficiency_of_an_ideal_solar_cell_0.5_μm_thick_by_direct_absorption_percent": 13.2}, "measured": ["Measured on WS2 (3R, R3m): electronic permittivity 19 (in the basal plane, 298 K, derived from reflectance at 0.83 um).", "Measured on WS2 (3R, R3m): electronic permittivity 6.8 (along c, 77 K, derived from reflectance at 0.83 um, liquid-nitrogen temperature).", "Measured on WS2 (layered, uniaxial, P63/mmc): refractive index 2.44 (at 1550 nm, along c, spectroscopic ellipsometry).", "Measured on WS2 (P63/mmc): refractive index 3.75 (at 1550 nm, in the basal plane, spectroscopic ellipsometry).", "Measured on WS2 (P63/mmc): size of the birefringence 1.31 (roughly, optically negative, for light of 1,550 nm, by spectroscopic ellipsometry, on exfoliated multilayer flakes)."], "structure": {"cell": {"a": 3.168, "c": 6.833}, "sites": [["W", "1a", 0, 0, 0], ["S", "2h", "1/3", "2/3", 0.2288]], "relaxed_in": "r²SCAN+rVV10", "starting_structure": "a calculated one from the Alexandria database"}, "ground_state": {"method": "r²SCAN+rVV10", "program": "dft", "energy_above_hull_meV_per_atom": 24, "magnetic_order": "none"}, "notes_on_the_results": {"notes": ["Every transition is moved up by 0.36 eV, which makes the least direct gap 2.31 eV, as in HSE06. The band gap in HSE06 is 1.95 eV, and without phonons nothing is absorbed between the two.", "The transition across r²SCAN+rVV10's least direct gap, at H, is allowed: its Kane energy 2|p|²/m is 4.07 eV, as a mean over polarisations (6.1 across c and 0.00 along c).", "Some polarisation reaches 1 per μm at 2.31 eV, and at 3.11 eV all of them do, a spread of 0.80 eV. By axis, it is first reached at 2.31 eV across c and 3.11 eV along c.", "Up to 9 eV, the mean ε₂, smoothed, has peaks of 15 at 3.4 eV and 11 at 6.9 eV.", "The mean index rises by 0.2999 from 656 to 486 nm, for an Abbe number of 8.8, which doesn't count, since the crystal absorbs at or near those wavelengths.", "Sunlight (AM1.5G) offers 15.7 mA/cm² above the band gap of 1.95 eV, of which a film 500 nm thick on a mirror, with no reflection at its front, absorbs 8.8 by direct transitions. With only the radiative loss of a perfect absorber with that gap, a film's efficiency would be 13.2%. With so indirect a gap a real film also absorbs with a phonon's help, as silicon does, and could be far more efficient.", "Spin–orbit coupling, which is left out, narrows the least direct gap by 0.30 eV, and may move the onsets by as much. The absorption at 589 nm could then be much stronger. A solar cell's efficiency could be far from this one.", "The remaining notes are on the crystal's structure and ground state.", "The crystal lies 24 meV per atom above another structure of this formula, a measured one (COD 9012191) in space group P6_3/mmc."]}, "run_times": {"this_property": ["HSE06 single point with band energies (3 atoms, 324 k-points, bands at 2 k-points): 14 s on 16 vCPUs (AMD EPYC).", "r²SCAN+rVV10 single point with independent-particle optics, 2 runs (3 atoms, 324 k-points): 6 s (1 k-point for the optics, 11 empty bands) and 24 s (18 empty bands) on 4 vCPUs (AMD EPYC).", "Together these used 5.7 vCPU-minutes."]}}